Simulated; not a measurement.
{"material": "amorphous SiO₂/largely crystalline HfO₂ with an oxide layer of 50% Nd and 50% P", "family": "dipole layers between amorphous silica and largely crystalline hafnia", "design": {"dopant": "Nd", "codopant": "P", "share": 50}, "added_cations_1e14_per_cm2": {"Nd": 3.63, "P": 3.63}, "method": "Learned potentials made this structure. NEP89 quenched the two films, and PET-MAD relaxed them, and then, with every mass set to 25 u, melted the middle of the stack at 5000 K, held it at 3200 K for 4.5 ps, cooled it to 1400 K in 9 ps and then to 100 K, and relaxed it. r²SCAN in our DFT code at 500 eV (PAW, Γ point, dipole correction) then relaxed it for up to 12 steps, towards 0.12 eV/Å. Atoms tagged 0 stayed where the potentials put them, and those tagged 2 moved as one body. The undoped stacks' and crystalline oxides' values were calculated beforehand in our DFT code, with the same PAW files. A threshold shift is the vacuum step of a blank, which is the same stack with a layer of HfO₂, less this stack's. The learned potential is poor for open 4f shells, so it melted La in place of Nd, and only the DFT relaxation tells the two apart. There Nd is trivalent, with its 4f electrons held in the core, so their levels are left out of the gap. In trials with P alone, no chain of bonds joined the silica to the hafnia in 3 of 16 cells. The shift of such a cell is that of two separate faces with the oxide between them, and not of a bonded gate stack.", "check_against_measurements": "This method missed its check: for six elements, differences between mean shifts were 0.32 V off, where 0.25 was allowed and predicting no change gives 0.44. That supports a large change's direction, and not its size. The other quantities are unchecked. No measured shift was compared for Nd. No measured shift was compared for P.", "limits": "There is no silicon channel, gate metal or fixed charge, and the layer was put at the interface by hand. The potentials have no explicit long-range electrostatics. PET-MAD's energies favour large dipoles more than r²SCAN's do, so it probably exaggerates differences between layers. The slab's free faces can set its gap. The melt's height is fixed by an assumed volume for each oxide, which the added thickness mostly repeats.", "note": "This is one small glass. Its step scatters from glass to glass by 0.6 to 1.2 V, depending on the layer, so only the mean of many is a prediction. A state's shares are as our DFT code divides it among the atoms, and another division would give other shares.", "caution": "Some of these results are doubtful; see the notes after them.", "zero_of_the_shifts": "The blank only adds HfO₂ to HfO₂, which should shift nothing, yet its vacuum step lies 0.26 ± 0.05 V from that of the stack with no layer, for an unknown cause. So the zero of these shifts is unsure by about that much, and those from the blank were mostly more negative than the measured ones.", "threshold_shift_of_all_cells_V": {"mean": -0.519, "standard_error": 0.081, "cells": 128, "mean_from_the_stack_with_no_layer": -0.254}, "r2SCAN": {"vacuum_step_hafnia_less_silica_eV": -1.129, "slab_gap_eV": 4.131, "highest_filled_state_shares": {"O": 0.95, "Si": 0.0, "Hf": 0.04, "Nd": 0.01, "P": 0.0}, "lowest_empty_state_shares": {"O": 0.39, "Si": 0.0, "Hf": 0.6, "Nd": 0.0, "P": 0.0}, "threshold_shift_V": -0.253, "largest_force_left_eV_per_angstrom": 1.35, "dopants": {"Nd": {"effective_coordination_number": 4.85, "oxygen_bond_angstrom": 2.365, "share_of_its_oxygens_on_Si": 0.33, "share_of_its_oxygens_on_Hf": 0.33}, "P": {"effective_coordination_number": 3.94, "oxygen_bond_angstrom": 1.546, "share_of_its_oxygens_on_Si": 0.0, "share_of_its_oxygens_on_Hf": 0.62}}, "Si_O_Si_bridges": 46, "oxygens_on_one_Si": 4, "O_O_bonds": 0}, "structure_from_the_learned_potentials": {"cell_angstrom": [10.5, 10.5, 30.0], "elements": "O O O O O O O O Si O Si O O O Si O Si O O Si O Si O O Si Si Si O O O Si O O O Si O Si O O O Si O O O O O O O O Si Si Si Si O Si O O O O Si O O Si O Si O Si O O O Si Si Hf O O Hf Hf O O O O Hf O O O O O Hf O Hf O O O O Hf O O Hf O Hf O Hf O O O O O O Hf O O O O Hf Hf Hf O Hf O O Hf O O O Hf O Hf O O O Hf Hf O O Hf O Hf O O O Hf O Hf O Nd O O O P P O O O Nd O O O P O P Nd O O O Nd O O O", "tags": "001010101101101100101000000111100101010101101000101000101111001110101011212122221212212111121121211212122211222212112122112122122122112111121211111111111111111111111111", "positions_angstrom": [[5.346, 7.885, 5.548], [6.791, 5.822, 5.949], [8.276, 0.018, 10.536], [0.037, 2.566, 6.764], [6.445, 6.693, 11.755], [3.437, 4.273, 8.183], [8.693, 5.388, 12.143], [1.665, 0.792, 5.796], [3.797, 8.871, 11.409], [5.87, 0.451, 10.1], [1.586, 2.216, 6.558], [7.27, 4.902, 9.988], [1.394, 10.118, 13.527], [2.336, 8.826, 7.294], [7.134, 10.238, 9.401], [1.973, 3.282, 10.26], [7.77, 0.373, 6.397], [4.191, 5.452, 5.924], [6.459, 4.055, 12.398], [1.474, 7.513, 7.771], [4.931, 1.903, 12.153], [8.383, 5.905, 6.218], [7.542, 0.557, 7.992], [5.347, 9.317, 7.744], [9.937, 8.491, 6.008], [5.214, 8.133, 8.859], [2.143, 9.734, 5.933], [0.271, 3.824, 12.012], [4.829, 8.614, 12.596], [4.138, 8.139, 10.004], [0.449, 10.383, 12.21], [5.153, 6.782, 7.944], [8.458, 3.424, 8.083], [2.325, 2.425, 12.972], [2.932, 2.97, 8.998], [3.546, 10.445, 11.109], [5.375, 6.476, 6.347], [7.3, 9.192, 12.596], [8.534, 5.994, 7.843], [2.488, 8.013, 11.878], [9.028, 3.075, 6.585], [7.354, 1.442, 12.71], [9.882, 4.945, 9.81], [8.937, 9.77, 6.098], [0.455, 6.506, 11.628], [9.098, 7.178, 5.471], [3.725, 9.862, 5.492], [1.899, 6.135, 6.991], [0.388, 9.142, 11.127], [8.52, 4.809, 8.954], [6.313, 7.934, 12.842], [2.922, 4.879, 6.752], [5.168, 9.394, 6.116], [10.449, 7.977, 7.462], [8.038, 0.065, 12.161], [0.84, 8.941, 5.229], [6.723, 8.615, 9.466], [0.731, 1.234, 11.362], [9.48, 0.024, 12.875], [1.398, 2.693, 11.691], [6.382, 10.398, 5.683], [2.355, 1.893, 7.944], [1.172, 7.751, 10.914], [4.192, 2.234, 9.666], [6.166, 2.54, 12.988], [8.192, 1.866, 5.889], [4.614, 1.16, 10.772], [2.261, 3.598, 5.96], [1.557, 7.384, 9.389], [8.988, 4.465, 5.734], [10.11, 5.138, 11.409], [7.179, 5.258, 11.58], [3.951, 2.412, 24.346], [9.285, 0.759, 20.788], [2.662, 4.165, 24.716], [5.409, 7.684, 19.24], [1.285, 4.164, 23.246], [0.163, 9.415, 22.949], [7.943, 5.908, 22.755], [7.937, 9.409, 22.755], [7.16, 8.981, 18.818], [3.947, 9.412, 24.346], [4.027, 6.107, 18.785], [5.416, 5.913, 22.948], [5.101, 7.662, 24.767], [7.155, 4.166, 20.987], [2.689, 9.413, 22.763], [2.417, 5.985, 17.449], [1.495, 5.839, 19.286], [0.19, 7.523, 19.429], [6.476, 2.468, 19.024], [7.907, 7.661, 24.707], [6.818, 0.524, 21.097], [4.117, 4.059, 20.423], [1.284, 7.665, 23.248], [9.24, 2.354, 18.965], [2.656, 0.663, 24.718], [2.986, 9.607, 20.67], [4.042, 7.813, 20.72], [3.953, 5.912, 24.344], [6.557, 5.981, 19.181], [6.536, 4.164, 23.241], [0.113, 1.544, 17.153], [10.348, 7.665, 24.771], [5.103, 4.163, 24.768], [2.659, 7.665, 24.719], [5.79, 2.755, 14.538], [1.714, 4.192, 21.253], [9.196, 9.412, 24.339], [2.693, 5.916, 22.762], [0.165, 2.415, 22.95], [5.412, 9.415, 22.951], [1.654, 2.318, 19.194], [9.198, 2.414, 24.339], [5.549, 4.244, 19.049], [0.305, 0.865, 19.353], [5.099, 0.664, 24.77], [2.833, 2.446, 20.686], [7.906, 0.665, 24.704], [10.346, 0.664, 24.768], [9.213, 5.965, 16.909], [3.647, 0.92, 17.199], [7.909, 4.166, 24.716], [3.359, 6.879, 15.961], [6.529, 0.664, 23.238], [7.94, 2.422, 22.756], [8.287, 9.463, 20.627], [0.168, 5.916, 22.955], [10.35, 4.162, 24.77], [1.446, 0.554, 21.116], [1.282, 0.664, 23.246], [9.197, 5.912, 24.342], [9.235, 6.112, 19.006], [9.269, 7.671, 20.972], [6.532, 7.664, 23.238], [6.714, 7.722, 21.023], [2.854, 5.848, 20.677], [3.987, 0.751, 20.621], [9.941, 9.416, 19.222], [2.691, 2.41, 22.764], [7.966, 6.109, 20.631], [5.413, 2.415, 22.95], [7.779, 2.178, 20.559], [1.974, 5.437, 13.936], [6.028, 1.753, 16.65], [1.516, 7.744, 20.999], [4.109, 9.183, 18.372], [8.503, 7.975, 16.862], [3.08, 10.054, 17.584], [1.087, 4.724, 14.942], [4.98, 3.935, 17.228], [6.377, 7.291, 14.279], [9.945, 4.054, 17.302], [1.843, 1.527, 14.967], [8.262, 2.307, 16.614], [2.427, 9.531, 16.301], [6.931, 9.98, 16.505], [7.191, 8.679, 17.208], [0.008, 5.829, 15.271], [9.504, 2.607, 17.403], [5.553, 5.593, 15.477], [0.806, 7.224, 17.37], [0.458, 3.378, 14.67], [1.968, 4.45, 16.241], [1.815, 7.819, 14.639], [6.006, 7.682, 17.156], [1.98, 10.068, 18.741], [7.549, 5.275, 16.364]]}, "structure_after_r2SCAN": {"cell_angstrom": [10.5, 10.5, 30.0], "elements": "O O O O O O O O Si O Si O O O Si O Si O O Si O Si O O Si Si Si O O O Si O O O Si O Si O O O Si O O O O O O O O Si Si Si Si O Si O O O O Si O O Si O Si O Si O O O Si Si Hf O O Hf Hf O O O O Hf O O O O O Hf O Hf O O O O Hf O O Hf O Hf O Hf O O O O O O Hf O O O O Hf Hf Hf O Hf O O Hf O O O Hf O Hf O O O Hf Hf O O Hf O Hf O O O Hf O Hf O Nd O O O P P O O O Nd O O O P O P Nd O O O Nd O O O", "tags": "001010101101101100101000000111100101010101101000101000101111001110101011212122221212212111121121211212122211222212112122112122122122112111121211111111111111111111111111", "positions_angstrom": [[5.346, 7.885, 5.548], [6.791, 5.822, 5.949], [8.329, 0.0, 10.454], [0.037, 2.566, 6.764], [6.421, 6.773, 11.594], [3.437, 4.273, 8.183], [8.64, 5.439, 12.111], [1.665, 0.792, 5.796], [3.824, 8.805, 11.475], [5.87, 0.469, 10.027], [1.586, 2.216, 6.558], [7.241, 4.873, 9.945], [1.543, 10.3, 13.483], [2.336, 8.826, 7.294], [7.141, 10.226, 9.375], [1.858, 3.344, 10.124], [7.77, 0.373, 6.397], [4.191, 5.452, 5.924], [6.423, 4.159, 12.388], [1.474, 7.513, 7.771], [5.116, 1.824, 12.178], [8.383, 5.905, 6.218], [7.542, 0.557, 7.992], [5.347, 9.317, 7.744], [9.937, 8.491, 6.008], [5.214, 8.133, 8.859], [2.143, 9.734, 5.933], [0.362, 4.06, 12.003], [4.777, 8.434, 12.728], [4.191, 8.127, 10.053], [0.504, 10.495, 12.233], [5.153, 6.782, 7.944], [8.458, 3.424, 8.083], [2.559, 2.609, 12.684], [2.932, 2.97, 8.998], [3.64, 10.397, 11.23], [5.375, 6.476, 6.347], [7.074, 9.406, 12.445], [8.534, 5.994, 7.843], [2.487, 7.99, 11.901], [9.028, 3.075, 6.585], [7.625, 1.593, 12.517], [9.869, 4.99, 9.798], [8.937, 9.77, 6.098], [0.261, 6.747, 11.554], [9.098, 7.178, 5.471], [3.725, 9.862, 5.492], [1.899, 6.135, 6.991], [0.606, 9.384, 11.004], [8.52, 4.809, 8.954], [6.385, 7.974, 12.763], [2.922, 4.879, 6.752], [5.168, 9.394, 6.116], [10.449, 7.977, 7.462], [8.121, 0.091, 12.07], [0.84, 8.941, 5.229], [6.737, 8.606, 9.438], [0.563, 1.459, 11.513], [9.498, -0.198, 12.851], [1.398, 2.866, 11.624], [6.382, 10.398, 5.683], [2.355, 1.893, 7.944], [1.183, 7.881, 10.887], [4.119, 2.23, 9.784], [6.36, 2.554, 12.871], [8.192, 1.866, 5.889], [4.65, 1.125, 10.806], [2.261, 3.598, 5.96], [1.59, 7.41, 9.386], [8.988, 4.465, 5.734], [10.082, 5.291, 11.381], [7.155, 5.329, 11.494], [4.771, 2.713, 23.877], [10.068, 1.049, 20.4], [3.482, 4.466, 24.247], [6.211, 8.061, 18.921], [2.105, 4.464, 22.777], [0.983, 9.715, 22.481], [8.763, 6.208, 22.287], [8.757, 9.71, 22.286], [7.983, 9.328, 18.393], [4.767, 9.713, 23.878], [4.844, 6.551, 18.455], [6.236, 6.214, 22.479], [5.921, 7.963, 24.298], [8.009, 4.442, 20.541], [3.509, 9.713, 22.295], [3.372, 5.885, 17.026], [2.296, 6.007, 18.792], [1.046, 7.716, 18.814], [7.128, 2.909, 18.432], [8.727, 7.962, 24.239], [7.574, 0.817, 20.592], [4.894, 4.361, 19.814], [2.104, 7.966, 22.779], [9.737, 2.24, 18.371], [3.476, 0.963, 24.249], [3.789, 9.941, 20.176], [4.881, 8.185, 20.41], [4.773, 6.213, 23.875], [7.355, 6.357, 18.784], [7.356, 4.464, 22.772], [0.765, 1.751, 16.632], [11.168, 7.966, 24.302], [5.923, 4.463, 24.3], [3.479, 7.966, 24.25], [6.084, 2.782, 14.444], [2.527, 4.502, 20.792], [10.016, 9.713, 23.87], [3.513, 6.217, 22.294], [0.985, 2.715, 22.481], [6.232, 9.715, 22.482], [2.317, 2.625, 18.746], [10.018, 2.714, 23.871], [6.228, 4.705, 18.355], [1.033, 1.114, 18.914], [5.919, 0.964, 24.302], [3.587, 2.779, 20.192], [8.726, 0.966, 24.235], [11.166, 0.964, 24.299], [9.3, 5.928, 16.602], [4.328, 1.231, 16.826], [8.729, 4.466, 24.248], [4.137, 6.701, 15.397], [7.349, 0.965, 22.77], [8.76, 2.722, 22.287], [9.163, 9.71, 20.177], [0.988, 6.216, 22.486], [11.17, 4.462, 24.301], [2.229, 0.838, 20.647], [2.102, 0.964, 22.777], [10.017, 6.212, 23.873], [10.013, 6.343, 18.493], [10.144, 7.897, 20.439], [7.352, 7.965, 22.769], [7.594, 8.048, 20.606], [3.638, 6.208, 20.22], [4.754, 1.098, 20.161], [10.752, 9.648, 18.746], [3.511, 2.711, 22.295], [8.793, 6.376, 20.193], [6.233, 2.715, 22.482], [8.468, 2.451, 20.052], [2.092, 5.66, 13.696], [6.679, 1.827, 16.437], [2.345, 7.98, 20.428], [4.852, 9.585, 18.132], [9.038, 8.067, 16.406], [3.847, 10.325, 17.189], [1.3, 4.859, 14.722], [4.878, 4.404, 16.847], [6.836, 7.228, 14.069], [10.243, 4.137, 16.945], [2.25, 1.685, 14.686], [8.868, 2.267, 15.92], [3.33, 9.734, 15.884], [7.674, 10.272, 16.057], [7.856, 8.979, 16.811], [0.157, 5.904, 15.095], [9.987, 2.64, 16.853], [5.903, 5.331, 14.833], [1.966, 7.448, 16.846], [0.744, 3.472, 14.448], [2.266, 4.565, 15.933], [2.348, 7.919, 14.609], [6.579, 8.133, 16.845], [2.673, 10.361, 18.244], [7.549, 5.079, 16.485]]}, "notes_on_the_results": {"known_limit": "Where our DFT code holds a lanthanide's 4f shell in the core, it uses pslibrary's PAW files with an added f projector. That projector was set by agreement with VASP, so a repeat in VASP isn't wholly independent. "}, "run_times": ["melt and quench of 2 cells with the learned potential PET-MAD, 64 runs (168 atoms): 2,090 to 5,038 s each on 4 vCPUs (AMD EPYC, Intel Xeon).", "r²SCAN relaxation in our DFT code, 128 runs (168 atoms): 156 to 801 s each on 16 vCPUs (AMD EPYC, Intel Xeon).", "HSE06 single point in our DFT code, 4 runs (168 atoms): 459 to 855 s each on 16 vCPUs (AMD EPYC, Intel Xeon)."]}